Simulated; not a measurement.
{"formula": "RbAgThCl6", "space_group": "P-31c", "property": "effective masses", "method": {"name": "r²SCAN+rVV10 without spin–orbit coupling or phonons, as the bare bands' conductivity masses, averaged over each edge's carriers at 300 K", "program": "The DFT code and BoltzTraP2 26.3.1"}, "notes": ["A carrier's mass is the harmonic mean over directions.", "The distance to the next band is the least at one k-point, among the states within 0.1 eV of the edge.", "A density-of-states mass gives the effective density of states at 300 K, and can lie under the conductivity mass where a band isn't parabolic.", "Values are capped at 50 mₑ. A heavier mass is only rough, and the interpolation's noise can make it far too light.", "In reality an actinide's 5f bands are much changed by spin–orbit coupling and by correlation, which are left out, so the figures for any edge that is made of them are only a rough guide.", "Coordinates of k are in the reciprocal axes of the conventional cell.", "The remaining notes are on the crystal's structure and ground state.", "r²SCAN+rVV10 puts Cu's and Ag's filled d levels too high, so such a compound's gap is typically 1 to 2 eV too narrow, and can close.", "With spin–orbit coupling a gap in r²SCAN+rVV10 is usually too narrow, so it needn't be nearer the real one than the gap without."], "caution": "Some of these results are doubtful; see the notes after them.", "values": {"electron_mass_mₑ": "over 50", "electron_masses_by_direction_mₑ": {"in the ab plane": "over 50", "along c": "over 50"}, "electron_density_of_states_mass_mₑ": 37, "effective_density_of_conduction_states_at_300_K_per_cm3": 5.7e+21, "conduction_bottom_at": "M", "distance_to_the_next_conduction_band_eV": 0.0, "hole_mass_mₑ": 41, "hole_masses_by_direction_mₑ": {"in the ab plane": 31, "along c": "over 50"}, "hole_density_of_states_mass_mₑ": 22, "effective_density_of_valence_states_at_300_K_per_cm3": 2.7e+21, "valence_top_at": "near k = (0.67, −0.33, 0.38)", "distance_to_the_next_valence_band_eV": 0.0}, "structure": {"cell": {"a": 6.905, "c": 14.572}, "sites": [["Rb", "2b", 0, 0, 0], ["Ag", "2c", "1/3", "2/3", 0.25], ["Th", "2d", "2/3", "1/3", 0.25], ["Cl", "12i", 0.0057, 0.3628, 0.6417]], "relaxed_in": "r²SCAN+rVV10", "starting_structure": "a calculated one from the Alexandria database"}, "ground_state": {"method": "r²SCAN+rVV10", "program": "dft", "energy_above_hull_meV_per_atom": 67, "magnetic_order": "none"}, "notes_on_the_results": {"notes": ["The conduction band comes within 0.02 eV of its bottom at a point near k = (0.67, −0.33, 0.38) too.", "Electrons, whose edge lies at M: 680 mₑ in the ab plane and 2600 along c, with a harmonic mean of 900. Their band comes within 0.02 eV of that edge at a point near k = (0.67, −0.33, 0.38), where the gap counts as direct. Their density-of-states mass, with all bands and valleys, is 37.1 mₑ. Two bands meet at the edge, to within 5 meV.", "Holes, whose edge lies at a point near k = (0.67, −0.33, 0.38): 31.1 mₑ in the ab plane and 100 along c, with a harmonic mean of 40.7. Their density-of-states mass, with all bands and valleys, is 22.3 mₑ. At the edge's own wavevector, the next band lies 0.04 eV lower. Among the states within 0.1 eV of the edge, that vertical distance falls to zero.", "HSE06 puts the conduction bottom at Γ, so the electrons' masses may differ from these.", "With spin–orbit coupling the conduction bottom is at Γ, so the electrons' masses may differ from these.", "The interpolation failed our checks on a uniform k-mesh of 108 points, so these masses are from one of 324, with any finer points near the band edges.", "A check of the slopes at some points suggests that the interpolation makes the holes about 12% too heavy."], "on_the_method": {"known_error": "We have no test on bands as narrow as its electrons' and holes', whose masses depend strongly on the functional, and whose real carriers often hop as small polarons."}}, "run_times": {"this_property": ["r²SCAN+rVV10 single point with band energies, 9 runs (18 atoms, 32 k-points): from 11 s (bands at 17 k-points) to 95 s (bands at 320 k-points) on 16 vCPUs (Intel Xeon), summing to 5.8 min.", "r²SCAN+rVV10 single point with band energies, 2 runs (18 atoms, 32 k-points): 18 s (bands at 2 k-points) and 32 s (bands at 1 k-point) on 4 vCPUs (Intel Xeon).", "BoltzTraP2, band interpolation and Boltzmann transport, 2 runs (18 atoms, 19 bands): 4 s (20 irreducible k-points) and 8 s (184 irreducible k-points) on 4 vCPUs.", "Together these used 98 vCPU-minutes."]}}